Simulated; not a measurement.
{"formula": "Mg2CdSeS2", "space_group": "Cmc2_1", "property": "band gap under pressure", "method": {"name": "r²SCAN+rVV10, from cells of slightly less and more volume with the shape and atoms relaxed, at 0 K", "program": "dft", "known_error": "In our tests of r²SCAN on nine mostly stiff crystals without moments, the gap's dE/d ln V was on average 1.0 eV from the measured one and its dE/dP 7 meV per GPa, though a soft crystal's error per GPa can be many times that."}, "notes": ["The remaining notes are on the crystal's structure and ground state.", "The gap in r²SCAN+rVV10 is typically 20 to 30% too narrow, by our tests."], "structure": {"cell": {"a": 12.379, "b": 7.112, "c": 6.644}, "sites": [["Mg", "8b", 0.1739, 0.1601, 0], ["Cd", "4a", 0, 0.3201, 0.4829], ["Se", "4a", 0, 0.3205, 0.8823], ["S", "8b", 0.1735, 0.1604, 0.3684]], "relaxed_in": "r²SCAN+rVV10", "starting_structure": "a calculated one from the Alexandria database"}, "values": {"gap_slope_with_pressure_meV_per_GPa": 68.8, "gap_slope_with_log_volume_eV": -4.0, "least_direct_gap_slope_with_log_volume_eV": -4.0, "hydrostatic_bulk_modulus_GPa": 58.1}, "ground_state": {"method": "r²SCAN+rVV10", "program": "dft", "energy_above_hull_meV_per_atom": 59, "band_gap_eV": 2.93, "magnetic_order": "none"}, "notes_on_the_results": {"notes": ["With 2% less and more volume (steps of 0.02 in ln V), and the shape and atoms relaxed, the pressure changes by +1.21 and −1.11 GPa, which is a bulk modulus of 58.1 GPa. Each 1% of volume changes a by 0.33%, b by 0.33% and c by 0.33%.", "The r²SCAN+rVV10 gap changes by +80 meV when squeezed and by −80 meV when stretched, so dE/d ln V is −4.00 eV and dE/dP is 68.8 meV per GPa.", "The gap stays direct, so the least direct gap has nearly the same slope."]}, "run_times": {"this_property": ["r²SCAN+rVV10 relaxation in a fixed cell, 6 runs (12 atoms, 128 k-points): from 11 s (1 step) to 22 s (4 steps) on 16 vCPUs (AMD EPYC), summing to 1.7 min.", "r²SCAN+rVV10 single point with band energies, 3 runs (12 atoms, 36 k-points, bands at 39 k-points): 9 to 10 s each on 16 vCPUs (AMD EPYC), summing to 28 s.", "Together these used 35 vCPU-minutes."]}}